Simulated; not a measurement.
{"formula": "SrTeO3", "space_group": "C2", "property": "effective masses", "method": {"name": "r²SCAN without spin–orbit coupling or phonons, as the bare bands' conductivity masses, averaged over each edge's carriers at 300 K", "program": "The DFT code and BoltzTraP2 26.3.1"}, "notes": ["A carrier's mass is the harmonic mean over directions.", "The distance to the next band is the least at one k-point, among the states within 0.1 eV of the edge.", "A density-of-states mass gives the effective density of states at 300 K, and can lie under the conductivity mass where a band isn't parabolic.", "Values are capped at 50 mₑ. A heavier mass is only rough, and the interpolation's noise can make it far too light.", "Coordinates of k are in the reciprocal axes of the conventional cell.", "The remaining notes are on the crystal's structure and ground state.", "The gap in r²SCAN is typically 20 to 30% too narrow, by our tests."], "caution": "Some of these results are doubtful; see the notes after them.", "structure": {"cell": {"a": 28.214, "b": 5.913, "c": 15.324, "beta": 122.09}, "sites": [["Sr", "2a", 0, 0, 0], ["Sr", "2b", 0, 0.492, 0.5], ["Sr", "4c", 0.1226, 0.0126, 0.6065], ["Sr", "4c", 0.1228, 0.5391, 0.4173], ["Sr", "4c", 0.1271, 0.5301, 0.1572], ["Sr", "4c", 0.2443, 0.0558, 0.2805], ["Sr", "4c", 0.2471, 0.5633, 0.1112], ["Te", "4c", 0.0069, 0.0302, 0.3494], ["Te", "4c", 0.0213, 0.5261, 0.8523], ["Te", "4c", 0.1133, 0.0392, 0.2774], ["Te", "4c", 0.1471, 0.5558, 0.7811], ["Te", "4c", 0.1495, 0.0145, 0.0017], ["Te", "4c", 0.2372, 0.0477, 0.5814], ["O", "4c", 0.019, 0.2294, 0.8868], ["O", "4c", 0.0436, 0.1341, 0.6178], ["O", "4c", 0.0468, 0.7901, 0.4394], ["O", "4c", 0.0505, 0.6688, 0.9791], ["O", "4c", 0.0549, 0.6067, 0.2144], ["O", "4c", 0.0609, 0.253, 0.427], ["O", "4c", 0.0858, 0.6355, 0.655], ["O", "4c", 0.0965, 0.0951, 0.1447], ["O", "4c", 0.1621, 0.2846, 0.3376], ["O", "4c", 0.1679, 0.816, 0.3156], ["O", "4c", 0.1705, 0.2941, 0.0678], ["O", "4c", 0.176, 0.3029, 0.7522], ["O", "4c", 0.1794, 0.8308, 0.1185], ["O", "4c", 0.1831, 0.8186, 0.5459], ["O", "4c", 0.1925, 0.2948, 0.5705], ["O", "4c", 0.1938, 0.7621, 0.7707], ["O", "4c", 0.2094, 0.9533, 0.985], ["O", "4c", 0.233, 0.4973, 0.2783]], "relaxed_in": "r²SCAN", "starting_structure": "a measured one from the Crystallography Open Database"}, "values": {"electron_mass_mₑ": 11, "electron_masses_by_direction_mₑ": {"along b": 5.2, "at 7° from c": 17, "at 7° from the normal to the bc plane": 38}, "electron_density_of_states_mass_mₑ": 7.0, "effective_density_of_conduction_states_at_300_K_per_cm3": 4.6e+20, "conduction_bottom_at": "zone-boundary point k = (0.5, 0.5, −0.5)", "distance_to_the_next_conduction_band_eV": 0.0, "hole_mass_mₑ": 19, "hole_masses_by_direction_mₑ": {"along c": 8.6, "along b": 29, "normal to the bc plane": "over 50"}, "hole_density_of_states_mass_mₑ": 10, "effective_density_of_valence_states_at_300_K_per_cm3": 8.1e+20, "valence_top_at": "zone-boundary point k = (0.5, 0.5, −0.5)", "distance_to_the_next_valence_band_eV": 0.01}, "ground_state": {"method": "r²SCAN", "program": "dft", "energy_above_hull_meV_per_atom": 0, "magnetic_order": "none"}, "notes_on_the_results": {"notes": ["Holes, whose edge lies at the zone-boundary point k = (0.5, 0.5, −0.5): 8.55 mₑ along c, 28.7 along b and 110 normal to the bc plane, with a harmonic mean of 18.7. Their density-of-states mass, with all bands and valleys, is 10.2 mₑ. At the edge's own wavevector, the next band lies 0.18 eV lower. Among the states within 0.1 eV of the edge, that vertical distance falls to about 0.01 eV.", "HSE06 puts the conduction bottom near k = (0.94, 0.48, −0.5), so the electrons' masses may differ from these.", "HSE06 puts the valence top at zone-boundary point k = (1, 0, 0), so the holes' masses may differ from these."], "on_the_method": {"known_error": "We have no test on bands as narrow as its electrons' and holes', whose masses depend strongly on the functional, and whose real carriers often hop as small polarons."}}, "run_times": {"this_property": ["r²SCAN single point with band energies, 6 runs (60 atoms, 12 k-points): from 52 s (bands at 2 k-points) to 42 min (bands at 320 k-points) on 16 vCPUs, summing to 1.8 h.", "BoltzTraP2, band interpolation and Boltzmann transport (60 atoms, 15 bands, 117 irreducible k-points): 5 s on 4 vCPUs (AMD EPYC).", "Together these used 28 vCPU-hours."]}}